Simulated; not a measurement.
{"formula": "YSbSe3", "space_group": "P2_1/m", "property": "point defect", "of": {"defect": "F on Se's site", "site": ["Se", "2e", 0.1, 0.25, 0.6569]}, "method": {"name": "HSE06 supercell at one k-point, with the atoms held where r²SCAN+rVV10 left them after a search in PBEsol, and corrected for its size", "program": "VASP 6.6.1, with our DFT code for the band gap and the permittivities, and pydefect 0.10.1 for the correction"}, "notes": ["Charges from +1 to −1 were calculated, in a supercell of 50 atoms whose images lie 10.9 Å apart. There, at one mean-value k-point, away from Γ, VASP relaxed 13 defect structures with PBEsol, and then, with r²SCAN+rVV10, the best at each charge that the defect held. A relaxation stops, often at its first step in the second functional, once it is predicted to gain under 4 meV more in the first or 8 meV in the second, and that gain is counted. One that runs out of steps may have up to 50 meV left. The size correction (after Kumagai and Oba) uses a static permittivity of 8 to 28 by axis. Of three sites it is on the one that is lowest at a charge of +1, by 0.49 and 0.50 eV in PBEsol. Its other charges were started only there, and on another site its levels may differ.", "Only the nearest neighbours are listed, so longer bonds may be left out.", "The remaining notes are on the crystal's structure and ground state.", "Without spin–orbit coupling, a narrow gap in r²SCAN+rVV10 of a compound of Sb, Te, Hg or Tl can be too wide as well as too narrow."], "caution": "Some of these results are doubtful; see the notes after them.", "structure": {"cell": {"a": 7.237, "b": 4.044, "c": 9.69, "beta": 90.37}, "sites": [["Y", "2e", 0.0745, 0.25, 0.1839], ["Sb", "2e", 0.4128, 0.25, 0.7979], ["Se", "2e", 0.1, 0.25, 0.6569], ["Se", "2e", 0.4211, 0.25, 0.3424], ["Se", "2e", 0.7718, 0.25, 0.9921]], "relaxed_in": "r²SCAN+rVV10", "starting_structure": "a calculated one from the Alexandria database"}, "values": {"host_band_gap_eV": 1.33, "stable_charges": [1, 0, -1], "transition_levels": [{"charges": "+1/0", "above_valence_band_eV": 0.99, "below_conduction_band_eV": 0.35}, {"charges": "0/-1", "above_valence_band_eV": 1.1, "below_conduction_band_eV": 0.23}]}, "ground_state": {"method": "r²SCAN+rVV10", "program": "our DFT code", "energy_above_hull_meV_per_atom": 30, "magnetic_order": "none"}, "notes_on_the_results": {"notes": ["VASP then ran HSE06 on four of the defect's structures and on the perfect cell, with the atoms held. Those are the states that were stable in r²SCAN or might become so, and the hybrid hasn't tested any other charge. The valence-band top is the perfect cell's highest level, moved by r²SCAN's step from its k-point to the true top, and the gap of 1.3 eV is HSE06's by our DFT code. These values leave out spin–orbit coupling, which narrows the ground state's gap by 0.05 eV.", "As the Fermi level rises through the gap, the defect's charge goes from +1 to 0, then −1. (+1/0) lies 0.99 eV above the valence-band top and 0.35 eV below the conduction-band bottom. (0/−1) lies 1.10 eV above the valence-band top and 0.23 eV below the conduction-band bottom.", "Counting from the valence-band top, the study from r²SCAN+rVV10's energies, in the same gap, has (+1/0) at 0.79 eV; (0/−1) unsettled at 1.19 eV. That study's energy at a charge of 0 isn't plain r²SCAN's, whose self-interaction tends to spread a carrier. The trapped electron's energy is taken from its orbital, as calculated in the same structure without that carrier.", "At a charge of +1, it has 2 Y at 2.20 Å, where Se had 1 Sb at 2.64 Å and 2 Y at 2.84 Å (of which 1 Sb is now 3.37 Å away), and lies 1.0 Å off the site. At a charge of 0, with one unpaired electron and 72% of the atoms' spin on one Sb, it has 2 Y at 2.18 Å, where Se had 1 Sb at 2.64 Å and 2 Y at 2.84 Å (of which 1 Sb is now 3.30 Å away), and lies 1.1 Å off the site. At a charge of −1, it has 2 Y at 2.19 Å, where Se had 1 Sb at 2.64 Å and 2 Y at 2.84 Å (of which 1 Sb is now 4.05 Å away), and lies 1.0 Å off the site, and one Sb atom has moved 1.2 Å away from the defect's site.", "With self-interaction taken out, the study in r²SCAN traps an electron 0.54 eV from the conduction-band bottom, at a charge of 0. Methods can differ by half an eV or more on such a carrier, even on one structure.", "The charge 0 is stable by only 0.06 eV, which is within this method's error, so it may not be stable at all."], "on_the_method": {"known_error": "Twenty donors' levels were 0.13 eV from measured ones on average, but the eight deeper than 0.1 eV were 0.3 off and the worst 1.2."}}, "run_times": {"this_property": ["Our DFT code, r²SCAN single point, 2 runs (10 atoms): 13 s (36 k-points) and 20 s (140 k-points) on 4 vCPUs (AMD EPYC).", "Our DFT code, r²SCAN single point with band energies (10 atoms, 36 k-points, bands at 86 k-points): 12 s on 16 vCPUs (AMD EPYC).", "Our DFT code, r²SCAN single point with band energies, 2 runs (10 atoms, 36 k-points): 12 s (bands at 22 k-points) and 22 s (bands at 29 k-points) on 4 vCPUs (AMD EPYC).", "Our DFT code, HSE06 single point with band energies (10 atoms, 72 k-points, bands at 3 k-points): 4.0 min on 16 vCPUs (Intel Xeon).", "Our DFT code, r²SCAN single point with band energies (10 atoms, 72 k-points, bands at 4 k-points): 11 s on 4 vCPUs (Intel Xeon 6975P-C).", "Our DFT code, r²SCAN DFPT Γ-point phonons, permittivity and Born charges with their ground state (10 atoms, 96 k-points, further k-points of its own for the field's response): 68 s on 16 vCPUs (AMD EPYC).", "pydefect, finite-size charge corrections, 18 runs: 2 to 5 s each on 4 vCPUs, summing to 47 s.", "Its runs, timed or not, include those on the perfect crystal, and the semilocal search for the defect's structures."]}}